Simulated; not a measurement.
{"material": "amorphous Zr₂Al₂O₇", "defect": "B in place of Al", "method": "These results are calculated by density functional theory, in the hybrid HSE06 unless a key names another functional. The film is modelled by 6 periodic cells, with no surface, which were chosen from 8 for a low energy and a wide gap. First the learned potential PET-MAD-S 1.6 quenched them from the melt at about 60 K/ps, with springs to keep hot anions from pairing. r²SCAN then aged each by keeping whichever of over 100 local disturbances lowered it, and r²SCAN+rVV10 relaxed it to zero stress. Plain r²SCAN then relaxed its atoms once more. Each site is a random Al atom of a cell. The film only relaxes about the defect, and isn't melted or annealed with it, so an impurity that was there during growth may be bonded otherwise. Our plane-wave PAW DFT code relaxed each charge at fixed volume and spin, first in r²SCAN (500 eV) from distorted starts and from the neighbouring charges' structures, and then in HSE06 (450 eV) from the best of those, at Γ. Spin–orbit coupling and zero-point motion are left out. Charged cells have Kumagai and Oba's correction, and vertical levels that of Gake et al., both in our own code, with the film's dielectric constants from perturbation theory in r²SCAN, at Γ in one to three of its cells.", "known_error": "In our tests, mostly on vacancies, H and main-group guests in oxides and nitrides, a site's thermodynamic level in HSE06 moved by 0.05 eV in VASP at the same structures (root mean square), by 0.2 in a cell four times as large, and by 0.2 with 60% more starts, which moved a mean of six sites by 0.1. Most hardly moved, and a few by 1 eV or more. Those starts moved HSE06's vertical levels by 0.4 eV, and formation energies in both HSE06 and r²SCAN by 0.2, apart from two sites in Si₃N₄. Where we compared them, HSE06's gaps of such cells lay from about 1.5 eV under measured ones (SiO₂ and AlN) to about 1 over (Nb₂O₅), so whether a level near an edge is in a real film's gap isn't settled.", "check_against_measurements": "In HSE06, eleven vertical levels in amorphous oxides were 0.9 eV from measured absorption, photoemission and detrapping energies (root mean square), which misses our bar of 0.6, though an absorption also has the attraction that these leave out. The error in a change was 1.2 eV, against 2.1 for predicting none. HSE06's thermodynamic levels in two silicate glasses failed against redox potentials in melts: under 80% of pairs were in order, and changes were worse than predicting none. A melt compensates each charge and these cells don't, and the errors follow the defect's charge, by about 1 eV for each unit.", "definitions": "A level is the Fermi level at which two relaxed charges are equal in energy, whatever barrier lies between them. A vertical level keeps the atoms of its first charge, and has no attraction between electron and hole. Each method's edges are its own highest filled and lowest empty levels of the same cell with nothing added. They can be tail states, and they and the film's own traps can lie on the miscoordinated atoms that a fast quench leaves. U is the level at which a charge gains an electron less that at which it loses one. It is given only at sites where every carrier is on or beside the defect, and the spin on the B changes in both steps with no bond between anions made or broken, so its mean needn't be the difference of the mean levels. A carrier counts as spread if under about half of it lies in a sphere of 15 atoms' volume. So small a cell can't hold a shallow, hydrogen-like state. A state with no unpaired electron is spin-restricted. Each method has its own state of each charge, which is the lowest that it found, except that one with a spread carrier has to be 0.7 eV lower to count, and one with a carrier trapped elsewhere 0.5 eV. Charges that weren't tried can be lower, as the film itself can trap further carriers. A bond is any contact within 0.45 Å of the covalent radii's sum that no third atom bridges at over 80°. Formation energies have the Fermi level at the method's own valence edge, and exchange atoms with α-rhombohedral B and fcc Al. They leave out what the glass itself gained, where undoing the defect shows a gain. If the B held all the change, its formal valence would be the charge plus 3. An atom's spin or share is that in its Voronoi cell.", "charges_tried": ["+1", "0", "−1"], "site": "5 of 6", "place_angstrom": [2.2, 9.69, 9.17], "bonds_of_the_Al_that_was_there_in_r2scan": "O at 1.77, O at 1.77, O at 1.88, O at 1.92, O at 2.00 Å", "the_host_cells_atoms_by_number_of_bonds_in_r2scan": {"Al": {"4": 6, "5": 8, "6": 6}, "O": {"2": 1, "3": 45, "4": 22, "5": 2}, "Zr": {"5": 1, "6": 5, "7": 12, "8": 2}}, "structure_before_relaxing_made_from_the_r2scan_host": {"lattice_angstrom": [[10.869, -0.009, 0.049], [-0.009, 10.993, -0.006], [0.049, -0.006, 10.431]], "positions_angstrom": {"Al1": [4.54, 2.2, 2.85], "Al2": [7.23, 6.58, 1.4], "Al3": [8.77, 4.85, 7.53], "Al4": [7.01, 7.08, 8.87], "Al5": [2.07, 6.8, 0.19], "Al6": [7.71, 7.57, 6.02], "Al7": [2.4, 2.73, 5.15], "Al8": [10.61, 6.17, 1.85], "Al9": [3.78, 3.19, 8.09], "Al10": [0.81, 1.35, 6.95], "Al11": [6.32, 4.21, 2.94], "Al12": [1.89, 7.08, 7.37], "Al13": [0.9, 4.27, 7.18], "Al14": [6.48, 4.08, 9.86], "Al15": [10.73, 0.27, 9.33], "Al16": [2.63, 1.6, 0.32], "Al17": [9.0, 5.16, 4.29], "Al18": [6.86, 0.26, 3.56], "Al19": [4.09, 6.06, 8.89], "O20": [10.3, 10.08, 3.22], "O21": [1.22, 5.75, 6.29], "O22": [7.69, 0.36, 1.95], "O23": [5.91, 7.18, 5.48], "O24": [10.47, 1.78, 8.33], "O25": [1.42, 1.98, 3.73], "O26": [4.53, 3.98, 2.56], "O27": [4.63, 10.39, 7.67], "O28": [9.18, 8.86, 5.87], "O29": [0.25, 7.78, 7.9], "O30": [10.21, 2.39, 2.43], "O31": [8.55, 1.32, 4.14], "O32": [1.42, 8.1, 5.55], "O33": [4.32, 8.1, 2.23], "O34": [5.29, 10.44, 3.0], "O35": [7.63, 3.9, 8.44], "O36": [5.32, 7.36, 8.68], "O37": [1.88, 6.07, 2.02], "O38": [0.51, 9.73, 10.02], "O39": [10.82, 4.63, 1.04], "O40": [3.54, 6.63, 4.18], "O41": [6.42, 0.64, 5.35], "O42": [9.19, 2.91, 10.43], "O43": [3.74, 6.48, 6.97], "O44": [0.26, 7.19, 0.34], "O45": [8.87, 6.48, 2.0], "O46": [2.47, 8.55, 0.35], "O47": [7.41, 9.53, 4.18], "O48": [6.85, 8.86, 7.02], "O49": [2.08, 10.28, 2.38], "O50": [0.95, 1.31, 10.34], "O51": [6.52, 2.17, 9.91], "O52": [3.2, 10.86, 10.04], "O53": [3.78, 2.18, 9.52], "O54": [10.35, 4.6, 8.26], "O55": [3.42, 3.81, 6.41], "O56": [3.84, 1.22, 1.6], "O57": [3.95, 1.98, 4.45], "O58": [6.32, 2.14, 3.16], "O59": [8.75, 4.31, 5.85], "O60": [2.49, 1.23, 6.31], "O61": [0.74, 2.95, 6.05], "O62": [5.01, 1.94, 7.36], "O63": [8.09, 3.92, 3.42], "O64": [10.67, 5.2, 3.64], "O65": [2.02, 3.2, 0.94], "O66": [2.32, 4.39, 4.16], "O67": [6.96, 5.92, 10.2], "O68": [0.12, 7.64, 2.97], "O69": [9.61, 9.98, 8.11], "O70": [7.2, 0.06, 8.56], "O71": [9.12, 0.4, 10.19], "O72": [4.91, 4.48, 8.81], "O73": [3.83, 6.16, 0.27], "O74": [8.26, 1.65, 6.8], "O75": [1.89, 3.52, 8.45], "O76": [9.44, 9.06, 1.13], "O77": [2.25, 6.23, 8.94], "O78": [1.17, 10.76, 7.96], "O79": [8.04, 6.51, 7.5], "O80": [5.61, 10.26, 0.19], "O81": [6.89, 3.91, 1.23], "O82": [6.0, 4.2, 4.88], "O83": [10.73, 0.31, 5.83], "O84": [6.07, 6.02, 2.65], "O85": [2.76, 8.61, 7.89], "O86": [4.41, 9.47, 5.24], "O87": [7.09, 8.33, 1.95], "O88": [8.47, 6.82, 4.56], "O89": [7.97, 8.31, 9.63], "Zr90": [5.14, 0.71, 9.17], "Zr91": [10.55, 0.92, 3.88], "Zr92": [4.37, 0.57, 5.95], "Zr93": [3.9, 10.02, 1.46], "Zr94": [7.96, 10.5, 6.7], "Zr95": [8.28, 1.89, 8.83], "Zr96": [4.37, 5.26, 5.45], "Zr97": [0.68, 9.19, 1.63], "Zr98": [0.15, 9.37, 6.51], "Zr99": [9.99, 8.29, 9.5], "Zr100": [1.05, 3.66, 2.59], "Zr101": [7.61, 10.09, 0.36], "Zr102": [0.35, 3.29, 9.92], "Zr103": [8.88, 8.44, 3.13], "Zr104": [4.71, 8.46, 6.99], "Zr105": [7.42, 2.65, 5.23], "Zr106": [8.27, 2.4, 1.75], "Zr107": [3.98, 5.94, 2.19], "Zr108": [5.53, 8.5, 3.76], "Zr109": [1.43, 6.46, 4.34], "B110": [2.2, 9.69, 9.17]}}, "gap_in_hse06_ev": 4.98, "gap_in_r2scan_ev": 3.8, "levels": [{"charges": "+1/0", "above_valence_edge_in_hse06_ev": 0.86, "below_conduction_edge_in_hse06_ev": 4.11, "above_valence_edge_in_r2scan_ev": 0.15, "notes_on_hse06": ["Here a carrier lies mainly on the film's atoms beyond the defect's first neighbours at charge +1, in a trap that the film has anyway or that the defect made."]}, {"charges": "0/−1", "above_valence_edge_in_hse06_ev": 4.4, "below_conduction_edge_in_hse06_ev": 0.57, "above_valence_edge_in_r2scan_ev": 3.55, "notes_on_hse06": ["Here a carrier lies mainly on the film's atoms beyond the defect's first neighbours at charge −1, in a trap that the film has anyway or that the defect made."]}], "states_in_hse06": [{"charge": "+1", "unpaired_electrons": 1, "carriers": "some trapped elsewhere in the film", "lowest_of_the_charges_tried_at_fermi_levels": "below 0.86 eV", "formation_energy_in_r2scan_ev": 2.09, "correction_included_in_hse06_ev": 0.03, "bonds_of_the_added_B": "O at 1.39, O at 1.39, O at 1.43 Å", "atoms_with_most_spin": [{"atom": "O71", "spin": 0.75, "from_the_added_atom_angstrom": 4.6, "bonds": "Al at 1.94, Zr at 2.28, Zr at 2.28 Å"}, {"atom": "O69", "spin": 0.17, "from_the_added_atom_angstrom": 3.7, "bonds": "Al at 1.99, Zr at 2.19, Zr at 2.27, Zr at 2.43 Å"}], "other_minima": [{"uncorrected_energy_over_this_in_hse06_ev": 0.28, "unpaired_electrons": 1}, {"uncorrected_energy_over_this_in_hse06_ev": 0.41, "unpaired_electrons": 1}], "unpaired_electrons_tried_in_either_method": [1], "starts": {"HSE06": 4, "r²SCAN": 10}, "largest_force_ev_per_angstrom": 0.018, "relaxed_positions_of_atoms_that_moved_over_0.15_angstrom": {"Al1": [4.5, 2.1, 2.72], "Al2": [7.24, 6.44, 1.48], "O26": [4.49, 3.89, 2.43], "O37": [1.83, 5.91, 2.02], "O38": [0.42, 9.72, 10.15], "O42": [9.22, 2.61, 10.43], "O43": [3.71, 6.64, 7.0], "O45": [8.86, 6.38, 2.16], "O46": [2.4, 8.39, 0.83], "O49": [2.09, 10.44, 2.27], "O52": [3.1, 10.56, 9.73], "O53": [3.7, 2.04, 9.38], "O56": [3.89, 1.13, 1.4], "O70": [7.14, 0.19, 8.31], "O71": [9.05, 0.15, 10.0], "O76": [9.4, 8.98, 1.29], "O78": [1.36, 10.69, 8.0], "O85": [2.79, 8.82, 8.01], "Zr93": [3.8, 9.88, 1.36], "Zr94": [7.92, 10.59, 6.54], "Zr96": [4.47, 5.38, 5.52], "Zr101": [7.47, 9.81, 0.62], "B110": [2.45, 10.02, 8.62]}}, {"charge": "0", "unpaired_electrons": 0, "lowest_of_the_charges_tried_at_fermi_levels": "above 0.86 eV and below 4.40 eV", "formation_energy_in_r2scan_ev": 2.24, "bonds_of_the_added_B": "O at 1.39, O at 1.40, O at 1.42 Å", "unpaired_electrons_tried_in_either_method": [0], "starts": {"HSE06": 1, "r²SCAN": 10}, "largest_force_ev_per_angstrom": 0.029, "relaxed_positions_of_atoms_that_moved_over_0.15_angstrom": {"O43": [3.71, 6.65, 7.0], "O46": [2.4, 8.42, 0.83], "O49": [2.07, 10.47, 2.24], "O52": [3.09, 10.58, 9.72], "O53": [3.69, 2.06, 9.4], "O56": [3.89, 1.15, 1.41], "O77": [2.27, 6.39, 8.97], "O78": [1.33, 10.72, 8.0], "O85": [2.78, 8.85, 8.0], "Zr93": [3.82, 9.9, 1.37], "Zr96": [4.48, 5.38, 5.53], "B110": [2.43, 10.05, 8.62]}}, {"charge": "−1", "unpaired_electrons": 1, "carriers": "some trapped elsewhere in the film", "lowest_of_the_charges_tried_at_fermi_levels": "above 4.40 eV", "formation_energy_in_r2scan_ev": 5.79, "correction_included_in_hse06_ev": 0.18, "bonds_of_the_added_B": "O at 1.39, O at 1.39, O at 1.42 Å", "atoms_with_most_spin": [{"atom": "Zr96", "spin": 0.51, "from_the_added_atom_angstrom": 6.0, "bonds": "O at 2.04, O at 2.08, O at 2.15, O at 2.17, O at 2.25, O at 2.75 Å"}, {"atom": "Zr107", "spin": 0.18, "from_the_added_atom_angstrom": 6.3, "bonds": "O at 2.02, O at 2.04, O at 2.09, O at 2.14, O at 2.17, O at 2.47, O at 2.55 Å"}], "unpaired_electrons_tried_in_either_method": [1], "starts": {"HSE06": 2, "r²SCAN": 15}, "largest_force_ev_per_angstrom": 0.02, "relaxed_positions_of_atoms_that_moved_over_0.15_angstrom": {"Al1": [4.56, 2.0, 2.75], "Al5": [2.08, 6.78, 0.36], "Al12": [1.94, 7.21, 7.44], "Al19": [4.15, 6.06, 9.18], "O26": [4.55, 3.75, 2.4], "O37": [1.77, 5.94, 2.06], "O40": [3.42, 6.76, 4.2], "O43": [3.62, 6.8, 6.85], "O46": [2.37, 8.44, 0.85], "O49": [2.01, 10.52, 2.25], "O52": [3.07, 10.6, 9.73], "O53": [3.66, 2.07, 9.38], "O56": [3.89, 1.13, 1.38], "O60": [2.57, 1.37, 6.39], "O73": [3.81, 6.1, 0.5], "O77": [2.38, 6.42, 9.03], "O78": [1.32, 10.76, 8.01], "O83": [10.89, 0.35, 5.83], "O85": [2.75, 8.89, 8.01], "Zr93": [3.8, 9.91, 1.38], "Zr96": [4.54, 5.42, 5.46], "Zr107": [3.86, 5.67, 2.47], "B110": [2.41, 10.08, 8.63]}}]}